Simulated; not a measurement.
{"formula": "VRu6Si5", "space_group": "Cmmm", "property": "altermagnetism and spin splitting", "method": {"name": "r²SCAN", "program": "dft", "known_error": "Its classing of a given order agreed with a second analysis for all 137 antiferromagnets in our tests, so it is as sure as the calculated order and structure."}, "notes": ["The remaining notes are on the crystal's structure and ground state.", "r²SCAN can give a metal moments that are too large, or that the real one lacks, and can choose the wrong order."], "caution": "The crystal's structure or ground state is in some doubt; see the notes after the results.", "structure": {"cell": {"a": 4.128, "b": 12.449, "c": 5.848}, "sites": [["V", "2a", 0, 0, 0], ["Ru", "4l", 0, 0.5, 0.2573], ["Ru", "8n", 0, 0.169, 0.253], ["Si", "2d", 0, 0, 0.5], ["Si", "4i", 0, 0.3369, 0], ["Si", "4j", 0, 0.333, 0.5]], "relaxed_in": "r²SCAN", "starting_structure": "a calculated one from the Alexandria database"}, "values": {"is_altermagnet": false, "largest_spin_moment_within_a_sphere_μB": 1.04}, "ground_state": {"method": "r²SCAN", "program": "dft", "energy_above_hull_meV_per_atom": 22, "magnetic_order": "antiferromagnetic"}, "notes_on_the_results": {"notes": ["In the calculated order, spins are opposed in all of the V–V pairs at 4.13 Å and in all at 5.85 Å. The real crystal's pattern can be another.", "It isn't an altermagnet, since a translation takes one spin's atoms to the other's, which makes the two spins' bands the same at every k-point. None of the orders that were searched is one.", "The remaining notes are on the crystal's structure and ground state.", "In its magnetic order, a distortion shifts atoms by up to 0.01 Å, which is averaged out in the structure that is given."]}}